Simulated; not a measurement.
{"property": "hyperfine couplings of a paramagnetic defect, as ESR and ENDOR would see them", "host": "3C-SiC", "formula": "SiC", "defect": "vanadium (V, which isn't a vacancy) on a site of Si", "symbol": "V_Si", "charge": -1, "spin_S": "1", "method": "Every coupling is calculated by DFT, and not measured, in the plane-wave PAW program VASP 6.6.1 (a patched build), with the tensors as in Szász, Hornos, Marsman and Gali (Phys. Rev. B 88, 075202). Each is under its method's name: the screened hybrid HSE06; DD-PBE0, an unscreened hybrid with a share of 1/ε∞ = 0.153 of exact exchange (with ε∞ from r²SCAN in our DFT code); the meta-GGA r²SCAN; or the GGA PBEsol. With less exact exchange a trapped carrier tends to spread further. The cell has 216 sites, on r²SCAN's lattice from our DFT code, with the Γ point alone, a cutoff of 400 eV and the PAW files C, Si_GW and V_pv. The starting structure and the spin came from an earlier search over sites, shapes and spins, in r²SCAN and HSE06 in our DFT code. HSE06 relaxed it at that spin, aiming at forces under 0.05 eV/Å. Each method was then made self-consistent at that one structure and spin, from HSE06's orbitals. The contact term includes VASP's perturbative term for the core's polarisation at C and V, which VASP finds with a GGA's potential in every method. It leaves out the frozen core's polarisation at Si. No zero-field splitting is given, since this method can't give one for spins on heavier atoms or on separate anions. The calculation is scalar-relativistic, with no spin–orbit coupling, and so has no g shift and no orbital term. It has no vibrations either. Nuclear spins, moments and abundances are from EasySpin's table, after Stone (IAEA INDC(NDS)-0658 and 0650). For V the quadrupole moment is from Stone's later table (INDC(NDS)-0833).", "lab_check": "For transition-metal guests' own nuclei, the method missed its check against 28 measured couplings: HSE06's median error in a coupling's size was 39%, with 8 within 30%. DD-PBE0's was 39%, r²SCAN's 51% and PBEsol's 48%. Even the 16 d³ and d⁵ ions of V to Fe, which have little orbital moment, were all too small in size in HSE06, by 30 to 57%. The 5 d⁷ and d⁸ ions of Co, Ni and Cu, whose orbital term is left out, were all too large, by 15 to 216%. For nuclei other than transition-metal guests' own, the method passed its check against 73 measured couplings of 45 centres: HSE06's median error in a coupling's size was 7%, with 65 within 30%. DD-PBE0's was 7%, r²SCAN's 10% and PBEsol's 19%. HSE06's median error in 16 measured quadrupole couplings' sizes was 8%, and 58 of 71 centres had the point group of their source's model. Signs weren't checked, and many of the measured values were read from abstracts or from others' tables. Another 8 measured centres have no finished calculation.", "known_error": "In tests in HSE06 on a few centres, the largest coupling of the atom with the most spin changed by up to 7% in a cell twice as large (5 centres, in SiC, AlN, Si₃N₄ and HfO₂), by up to 3% with a higher cutoff and finer grids (9 centres), and by under 1% when relaxed further (10). In the first two of those tests, weaker couplings changed by up to 11% and 6%. All of those were at the Γ point. For five more centres in smaller cells of InGaZnO₄, In₂O₃ and ZnO, three of them at a mean-value point, the higher cutoff and finer grids changed none by over 4%. In narrower gaps the spin reaches further, and the errors are larger: for Se⁺ in Si, in PBEsol, 512 sites on a mesh changed the nearest Si's coupling by about 20%, and a weaker one by over a factor of two. Each PAW file was tested on a few small radicals or free ions, against all-electron X2C in PySCF in the same functional, with the coupling's operator by our own code. Each isotope below has VASP's error in a for the worst test with s-like spin, and for the worst with pure p or d spin, whose a comes from polarisation alone, where there was such a test. Those errors are percentages of the all-electron HSE06 value, and a positive one lies on the side away from zero. With p or d spin, much of r²SCAN's and PBEsol's difference from HSE06 in a is this error in the core's treatment, so b and the atoms' spins compare the functionals more fairly. The field gradients weren't tested in that way. Quadrupole couplings of B, Zn, Ga, Ge and In may be somewhat off. Searching 61 defects again, with three times the random moves, found a lower state at 7 of their 183 stable charges (4%).", "definitions": "Couplings are for H = S·A·I, with the state's whole spin S, and include the sign of the isotope's magnetic moment. The isotropic part a is the contact term. The axial part b is half of the dipolar principal value of largest size, so an axial tensor has a + 2b along its axis and a − b across it. At g = 2, 28.0 MHz splits a line by 1 mT. Vzz is the electric field gradient's principal value of largest size, and η is |Vxx − Vyy|/|Vzz|. In the methods other than HSE06, b and Vzz are from the principal values whose axes lie nearest to HSE06's. An atom's spin is the net spin, in electrons, of all the space that is nearer to it than to any other atom, so a vacancy's is shared among its neighbours. The parts by angular momentum are those within its PAW sphere, which misses much of a diffuse orbital and can take in some of a neighbour's. Places are in Å from the defect's middle. They and the axes are in the Cartesian frame of the primitive cell below. A small v is a vacancy.", "notes": ["In PBEsol a level is partly filled, or a filled one lies above an empty one, so there the state isn't a gapped ground state at this spin.", "Spin lies in the d shell of V. Except in high-spin d⁵ and octahedral d³, the missing orbital term can change its couplings by up to a factor of three, or even their sign.", "No mesh was run in this host to show the one k-point's error. In most centres in 4H-SiC a mesh moves some shell's coupling by over a tenth in PBEsol, so some here are probably as rough."], "structure_in_HSE06": {"in_words": "One V lies on a 4-fold site of Si, with 4 C at 2.02 Å.", "atoms_as_element_x_y_z_spin": ["V 0.00 0.00 0.00 1.87", "C 1.17 1.17 1.17 0.00", "C -1.17 1.17 -1.17 0.00", "C -1.17 -1.17 1.17 0.00", "C 1.17 -1.17 -1.17 0.00"]}, "spin_on_all_atoms_by_element": {"HSE06": {"C": 0.01, "Si": 0.13, "V": 1.87}, "DD-PBE0": {"C": 0.03, "Si": 0.14, "V": 1.83}, "r²SCAN": {"C": 0.03, "Si": 0.21, "V": 1.76}, "PBEsol": {"C": 0.17, "Si": 0.66, "V": 1.17}}, "isotopes": {"⁵¹V": {"I": "7/2", "γ/2π_MHz/T": 11.213, "Q_barn": -0.052, "natural_abundance_percent": 99.75, "tests_on_radicals": {"with pure d spin": {"all_electron_a_in_HSE06_MHz": -278, "VASP's_error_percent": {"HSE06": 1, "PBEsol": 5}}}}, "²⁹Si": {"I": "1/2", "γ/2π_MHz/T": -8.465, "natural_abundance_percent": 4.6832, "tests_on_radicals": {"with s-like spin": {"all_electron_a_in_HSE06_MHz": -416, "VASP's_error_percent": {"HSE06": 1, "r²SCAN": -5, "PBEsol": 2}}, "with pure p spin": {"all_electron_a_in_HSE06_MHz": -145, "VASP's_error_percent": {"HSE06": 3, "r²SCAN": -15, "PBEsol": 8}}, "VASP's_error_in_b_in_HSE06_percent": -1}}, "¹³C": {"I": "1/2", "γ/2π_MHz/T": 10.708, "natural_abundance_percent": 1.07, "tests_on_radicals": {"with s-like spin": {"all_electron_a_in_HSE06_MHz": 288, "VASP's_error_percent": {"HSE06": 1, "r²SCAN": 9, "PBEsol": 5}}, "with pure p spin": {"all_electron_a_in_HSE06_MHz": 83.2, "VASP's_error_percent": {"HSE06": 5, "r²SCAN": 40, "PBEsol": 19}}, "VASP's_error_in_b_in_HSE06_percent": 3}}}, "about_the_shells": "No symmetry was imposed on the runs. The approximate point group has those of the crystal's operations that keep the nearby atoms within 0.07 Å (0.2 Å in a flexible network, if its bonds match), and the main spins and their couplings within 15%, in HSE06 or on a mesh if one was run. Spins and tensors are averaged over it, since the supercell and its k-point often have less symmetry than the defect. Where they split like nuclei by more than that, the group found is too low. A shell is the nuclei of one element that lie about as far from the defect's middle and whose principal values match within about 5% of the largest, by symmetry or by chance. Its values are their mean, and its place, neighbours and axis are those of one of them. Only the defect's own atoms, those with the most spin and the most strongly coupled are given, and none that lies nearly as close to the defect's image in the next cell. The values are for one frozen structure, whose spin can be gathered on fewer atoms than ESR finds. A real centre that hops or tunnels between like distortions shows their average, and one on another of the host's sites may differ.", "approximate_point_group": "Td", "shells": [{"nucleus": "⁵¹V", "count": 1, "role": "the defect's own and the one with the most spin in HSE06", "place_Å": "0.00 0.00 0.00", "neighbours": "4 C at 2.02 Å", "spin_on_each_atom": {"HSE06": 1.869, "DD-PBE0": 1.828, "r²SCAN": 1.759, "PBEsol": 1.167}, "spin_in_its_sphere_in_HSE06": {"s": 0.016, "p": 0.007, "d": 1.807}, "isotropic_a_MHz": {"DD-PBE0": -65.5}, "core's_part_of_a_in_HSE06_MHz": -231, "axial_b_MHz": {"HSE06": 0.0, "DD-PBE0": 0.0, "r²SCAN": 0.0, "PBEsol": 0.0}, "quadrupole_coupling_eQVzz/h_MHz": {"HSE06": 0.0, "DD-PBE0": 0.0, "r²SCAN": 0.0, "PBEsol": 0.0}}, {"nucleus": "²⁹Si", "count": 12, "place_Å": "2.19 -0.01 -2.19", "from_the_nearest_atom_with_the_most_spin_Å": 3.09, "neighbours": "4 C at 1.85 to 1.90 Å", "spin_on_each_atom": {"HSE06": 0.009, "DD-PBE0": 0.01, "r²SCAN": 0.011, "PBEsol": 0.012}, "spin_in_its_sphere_in_HSE06": {"s": 0.003, "p": 0.004}, "isotropic_a_MHz": {"DD-PBE0": -16.3, "r²SCAN": -17.1}, "axial_b_MHz": {"HSE06": -0.84, "DD-PBE0": -0.82, "r²SCAN": -0.78}, "principal_values_in_HSE06_MHz": [-16.8, -14.4, -14.2], "axis_of_b_in_HSE06": "0.63 0.46 -0.63"}, {"nucleus": "¹³C", "count": 4, "place_Å": "1.17 1.17 1.17", "from_the_nearest_atom_with_the_most_spin_Å": 2.02, "neighbours": "3 Si at 1.85 Å and 1 V at 2.02 Å", "spin_on_each_atom": {"HSE06": -0.001, "DD-PBE0": 0.002, "r²SCAN": 0.0, "PBEsol": -0.003}, "spin_in_its_sphere_in_HSE06": {"s": -0.004, "p": -0.021}, "isotropic_a_MHz": {"DD-PBE0": -12.9, "r²SCAN": -11.6}, "core's_part_of_a_in_HSE06_MHz": 1.95, "axial_b_MHz": {"HSE06": 0.51, "DD-PBE0": 0.5, "r²SCAN": 0.37, "PBEsol": 0.14}, "principal_values_in_HSE06_MHz": [-14.0, -14.0, -12.4], "axis_of_b_in_HSE06": "0.58 0.58 0.58"}, {"nucleus": "¹³C", "count": 12, "place_Å": "3.29 -1.09 -3.29", "from_the_nearest_atom_with_the_most_spin_Å": 4.78, "neighbours": "4 Si at 1.87 to 1.89 Å", "spin_on_each_atom": {"HSE06": 0.0, "DD-PBE0": 0.001, "r²SCAN": 0.001, "PBEsol": 0.002}, "isotropic_a_MHz": {"DD-PBE0": 1.13, "r²SCAN": 1.57}, "core's_part_of_a_in_HSE06_MHz": 0.04, "axial_b_MHz": {"HSE06": 0.16, "DD-PBE0": 0.16, "r²SCAN": 0.14, "PBEsol": 0.06}, "principal_values_in_HSE06_MHz": [1.1, 0.66, 0.6], "axis_of_b_in_HSE06": "0.70 -0.15 -0.70"}, {"nucleus": "²⁹Si", "count": 6, "place_Å": "4.35 0.00 0.00", "from_the_nearest_atom_with_the_most_spin_Å": 4.35, "neighbours": "4 C at 1.88 to 1.89 Å", "spin_on_each_atom": {"HSE06": 0.0, "DD-PBE0": 0.0, "r²SCAN": 0.001, "PBEsol": 0.005}, "isotropic_a_MHz": {"DD-PBE0": -0.7, "r²SCAN": -0.88}, "axial_b_MHz": {"HSE06": -0.2, "DD-PBE0": -0.19, "r²SCAN": -0.19, "PBEsol": -0.12}, "principal_values_in_HSE06_MHz": [-0.96, -0.37, -0.36], "axis_of_b_in_HSE06": "1.00 0.00 0.00"}, {"nucleus": "¹³C", "count": 12, "place_Å": "-1.09 -3.27 -1.09", "from_the_nearest_atom_with_the_most_spin_Å": 3.61, "neighbours": "4 Si at 1.88 to 1.90 Å", "spin_on_each_atom": {"HSE06": 0.0, "DD-PBE0": 0.001, "r²SCAN": 0.0, "PBEsol": 0.002}, "isotropic_a_MHz": {"HSE06": -0.08, "DD-PBE0": -0.06, "r²SCAN": 0.04}, "core's_part_of_a_in_HSE06_MHz": 0.02, "axial_b_MHz": {"HSE06": 0.43, "r²SCAN": 0.4, "PBEsol": 0.27}, "principal_values_in_HSE06_MHz": [0.78, -0.54, -0.47], "axis_of_b_in_HSE06": "0.31 0.90 0.31"}, {"nucleus": "²⁹Si", "count": 12, "place_Å": "4.36 -2.18 -2.18", "from_the_nearest_atom_with_the_most_spin_Å": 5.34, "neighbours": "4 C at 1.89 Å", "spin_on_each_atom": {"HSE06": 0.001, "DD-PBE0": 0.001, "r²SCAN": 0.001, "PBEsol": 0.006}, "isotropic_a_MHz": {"DD-PBE0": -0.63, "r²SCAN": -0.75}, "axial_b_MHz": {"HSE06": -0.09, "DD-PBE0": -0.09, "r²SCAN": -0.08, "PBEsol": -0.06}, "principal_values_in_HSE06_MHz": [-0.67, -0.4], "axis_of_b_in_HSE06": "0.87 -0.35 -0.35"}], "agreement_between_methods": {"about": "Each is against HSE06. The overlap is 1 − Σ|s − s′|/Σ(|s| + |s′|) over all atoms, and is 1 where their spins are the same. The counts and the mean are over the shells above that have a principal value of 5 MHz or more in HSE06, and the mean is of the changes' sizes, in the principal value whose axis lies nearest to that of HSE06's largest.", "DD-PBE0": {"overlap_of_the_atoms'_spins": 0.98, "shells_with_the_same_sign_of_a": "3 of 3", "same_strongest_shell": true, "mean_change_in_the_largest_principal_value_percent": 5}, "r²SCAN": {"overlap_of_the_atoms'_spins": 0.95, "shells_with_the_same_sign_of_a": "3 of 3", "same_strongest_shell": false, "mean_change_in_the_largest_principal_value_percent": 34}, "PBEsol": {"overlap_of_the_atoms'_spins": 0.65, "shells_with_the_same_sign_of_a": "3 of 3", "same_strongest_shell": true, "mean_change_in_the_largest_principal_value_percent": 43}}, "host_crystal": {"space_group": "F-43m", "primitive_cell_Å": ["2.1783 -2.1783 0.0000", "-2.1783 0.0000 -2.1783", "2.1783 2.1783 0.0000"], "supercell_matrix": [[-3, 0, 3], [-3, 0, -3], [-3, -6, -3]], "nearest_image_Å": 13.1}, "run_times": ["a rough start in PBEsol or PBEsol+U, an HSE06 relaxation, and the couplings in HSE06 and then in the three other methods, in VASP (216 atoms): 22,686 s on 16 vCPUs (AMD EPYC)."]}